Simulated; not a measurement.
{"molecule": "RhCp(NMe3)", "what": "How (cyclopentadienyl)(trimethylamine)rhodium ionises, takes up an electron and breaks into ions, in the gas", "formula": "C8H14NRh", "ligands": {"Cp": "cyclopentadienyl", "NMe3": "trimethylamine"}, "about": "Each species is calculated as one molecule in vacuum, in its lowest form found. Molecules are chosen to fill series, and some have never been made.", "series": ["The ions of MCp(NMe3), in the gas", "The ions of RhCpL (L neutral), in the gas", "Ions by the loss of Cp from MCp(NMe3), in the gas", "Ions by the loss of Cp from RhCpL (L neutral), in the gas", "Ions by the loss of NMe3 from MCp(NMe3), in the gas", "Ions by the loss of L from RhCpL (L neutral), in the gas"], "method": {"program": "PySCF 2.15.1, with density fitting. Our own code converges most of its orbitals, by direct minimisation, moves the atoms, and does some of its sums in a faster order.", "structures": "Relaxed in ωB97X-D3(BJ) and def2-TZVP (def2-SVP on C and H past 12 atoms), with core potentials beyond Kr, and with diffuse s and p functions for an anion. Differences of its forces gave the harmonic vibrations. Hirshfeld's charges and spins rest on spherical, spin-restricted Hartree–Fock atoms in their ground configurations, with fractional fillings.", "search": "A neutral's shapes, conformers and spins were searched with the learned potential OrbMol-v2, and then with DFT. Each ion was relaxed in its likely spins, first in def2-SVP, from the neutral's structure, from forms that the potential proposed and, with up to 8 atoms, from stretched and bent ones. It's the lowest form that any start reached, even if its bonds changed. Other isomers weren't searched for, and may lie lower. A second search for Rh(NMe3)⁻ started with a neutral ligand pulled off.", "energies": "Differences of single points on those structures, with all electrons and scalar relativity (X2C), in x2c-TZVPPall with diffuse s, p and d functions (on H, x2c-TZVPall with a diffuse s). Each electronic state is the lowest found in ωB97X-D3(BJ), and the other methods start from it. Open shells are unrestricted, and so is a singlet where that was found to lower it. The main method is ωB97M-V, whose VV10 term is added after convergence, and B2GP-PLYP is a double hybrid. Each species has the spin that is lowest in ωB97M-V, unless all three other functionals put another lower. PBE0, and r²SCAN more so, tend to spread a hole or an extra electron too widely, which makes such ions too stable. An anion counts only if it holds its electron, in ωB97M-V and at its own structure, since the energy of one that doesn't depends on the basis.", "shared_terms": "Every method's value includes the same spin–orbit shift, from two-component X2C with Boettger's screening, in a split-valence basis, with 30% exact and 70% non-collinear Slater exchange, whose spin part is scaled where a transition metal's spin would otherwise change. In tests that scaling itself lowered a state by up to 0.14 eV (2% of an ionisation energy), and which states had it isn't recorded. The shift can also miss much of a degenerate level's lowering, which matters most in small radicals of heavy metals. Adiabatic values and thresholds are for 0 K, with the same unscaled zero-point energies. Vertical ones have none. An affinity is positive where the anion lies below the neutral.", "neutrals_whose_search_was_refined_in_PBE0-D3(BJ)_in_dft": ["RhCp(NMe3)", "Cp", "RhCp", "NMe3"]}, "checks_against_measurements": ["On 24 measured vertical ionisation energies of transition metals' compounds (d⁰ and d¹⁰ halides and oxides, metallocenes and two carbonyls), ωB97M-V is off by a mean of 0.22 eV (2.3%), which passes the limit of 5% that was set beforehand, as do its trends. It had no case like this one, so this counts as unchecked.", "On 23 measured adiabatic ionisation energies of transition metals' compounds (small oxides, carbonyls, Cp compounds and three monofluorides), ωB97M-V is off by a mean of 0.22 eV (2.9%), which passes the limit of 5% that was set beforehand, as do its trends. It had no case like this one, so this counts as unchecked.", "On 36 measured adiabatic electron affinities of transition metals' compounds (mostly oxides and carbonyls, with only two halides), ωB97M-V is off by a mean of 0.20 eV (9.8%), which passes the limit of 12% that was set beforehand, as do its trends. It had no case like this one, so this counts as unchecked.", "On 14 measured vertical detachment energies (two thirds of them of metal halides' closed-shell anions), ωB97M-V is off by a mean of 0.13 eV (2.7%), but that is too few to judge. It gave no value for 1 more. Its mean signed error is -2.0%, and its largest is 0.22 eV. Its differences between related molecules are 17% off, and 5 of the 5 that are clearly not zero have the right sign. The other methods' mean errors are PBE0-D3(BJ) 11.1% on 14, r²SCAN-D4 15.0% on 14, B2GP-PLYP-D3(BJ) 5.4% on 14, CCSD(T) 1.2% on 14.", "On 16 measured thresholds of dissociative ionisation (of halomethanes, three hydrides and three carbonyls), ωB97M-V is off by a mean of 0.25 eV (2.1%), which passes the limit of 3% that was set beforehand, as do its trends. It had no case like this one, so this counts as unchecked.", "Vertical affinities and the other thresholds have no check of their own."], "check_of_the_search": "120 of these molecules, of up to 25 atoms, were drawn at random and calculated again from other starts, with twice the search. Of 63 main-group ones, 59 kept their ionisation energies and adiabatic affinity within 0.05 eV (about 0.5% of an ionisation energy), and in 1 a value changed by over 0.2 eV or only one search found the ion. Of 57 with a transition metal, 54 kept their ionisation energies and adiabatic affinity within 0.05 eV (about 0.5% of an ionisation energy), and in none a value changed by over 0.2 eV or only one search found the ion.", "check_in_a_second_code": "Psi4 1.11 repeated ωB97M-V's single points for 56 small molecules drawn at random, from its own first guess and with no search for the electronic state. Of 99 adiabatic ionisation energies and affinities, 88 agree within 0.02 eV (about 0.2% of an ionisation energy, or 1% of an affinity), and 9 differ by over 0.1 eV. In 8 of those Psi4's total energies are the higher, as they would be if it stopped in a higher state. The median difference is 0.3 meV. ", "doubts": ["Some of these results are doubtful; see the notes after them."], "ionisation": {"vertical_ionisation_energy": {"eV": {"ωB97M-V": 5.77, "PBE0-D3(BJ)": 5.75, "r²SCAN-D4": 5.75, "B2GP-PLYP-D3(BJ)": 5.68}, "agreement": "They agree on its sign, and span 0.09 eV (2% of ωB97M-V's).", "of_which_eV": {"spin–orbit": -0.01}}, "adiabatic_ionisation_energy": {"eV": {"ωB97M-V": 5.5, "PBE0-D3(BJ)": 5.44, "r²SCAN-D4": 5.45, "B2GP-PLYP-D3(BJ)": 5.35}, "agreement": "They agree on its sign, and span 0.15 eV (3% of ωB97M-V's).", "of_which_eV": {"zero-point": 0.04, "spin–orbit": 0.0}}, "the_ion's_relaxation_from_the_neutral's_structure_in_ωB97M-V_eV": -0.33, "the_orbital_that_is_emptied_in_ωB97M-V": {"percent_on": {"Rh 4d": 46, "C 2p": 34, "Rh 5s": 12}, "rms_radius_Å": 1.9, "without_that_electron_it_is_a": "doublet"}}, "attachment": {"adiabatic_electron_affinity": {"eV": {"ωB97M-V": -0.07, "PBE0-D3(BJ)": -0.04, "r²SCAN-D4": 0.08, "B2GP-PLYP-D3(BJ)": -0.53}, "agreement": "They disagree on its sign, and span 0.61 eV (871% of ωB97M-V's).", "of_which_eV": {"zero-point": 0.09, "spin–orbit": 0.01}}, "anion's_vertical_detachment_energy": {"eV": {"ωB97M-V": 0.45, "PBE0-D3(BJ)": 0.44, "r²SCAN-D4": 0.57, "B2GP-PLYP-D3(BJ)": 0.04}, "agreement": "They leave its sign open, as one is within 0.05 eV of zero, and span 0.53 eV (118% of ωB97M-V's).", "of_which_eV": {"spin–orbit": -0.01}}, "the_extra_electron's_orbital_in_the_relaxed_anion_in_ωB97M-V": {"percent_on": {"Rh 4d": 51, "Rh 5s": 33, "C 2p": 9}, "rms_radius_Å": 2.0, "without_that_electron_it_is_a": "triplet"}, "notes": ["At the neutral's structure, RhCp(NMe3)⁻ isn't bound in these calculations, so no vertical affinity is given.", "In ωB97M-V the anion lies above the neutral and a free electron, so it's at best metastable.", "With its dipole of 4.6 D in ωB97M-V, the neutral may hold an electron very weakly at its own structure, farther out than these bases reach."]}, "breaking": {"a_threshold_is": "The least energy that an electron has to bring, for two parts at rest in their lowest forms. An ion can appear later than that, since no barrier or rate of breaking is calculated, and attachment happens only at the molecule's resonances, which aren't calculated either. A negative threshold means that the step gives out energy. To break a bond into neutrals or an ion pair, an electron usually has to excite the molecule first, which can take several eV more than the energy given. Only the breaks that are listed were calculated, and another, such as one within a ligand or the loss of H2 or HX, may need less.", "breaks": [{"parts": [{"species": "Rh(NMe3)", "name": "(trimethylamine)rhodium", "spins": {"Rh(NMe3)": "doublet", "Rh(NMe3)⁺": "triplet", "Rh(NMe3)⁻": "triplet"}, "in_ωB97M-V_eV": {"adiabatic ionisation energy": 5.66, "adiabatic electron affinity, to Rh(NMe3)⁻ (as loosely held pieces)": 0.1}, "notes": ["Rh(NMe3)⁻ has 1 stretched or broken Rh–N bond (4.58 Å). Without the long bond, its pieces are Rh (Hirshfeld charge -0.85) and C3H9N (Hirshfeld charge -0.15).", "In the search's def2-SVP, the lowest form with the neutral's bonds is a triplet 0.1 eV higher, which may not be a minimum."]}, {"species": "Cp", "name": "cyclopentadienyl radical", "spins": {"Cp": "doublet", "Cp⁺": "triplet", "Cp⁻": "singlet"}, "in_ωB97M-V_eV": {"adiabatic ionisation energy": 8.32, "adiabatic electron affinity": 1.78}}], "thresholds": [{"bond dissociation energy at 0 K": "RhCp(NMe3) → Rh(NMe3) + Cp", "eV": {"ωB97M-V": 3.35, "PBE0-D3(BJ)": 3.45, "r²SCAN-D4": 3.55, "B2GP-PLYP-D3(BJ)": 3.49}, "agreement": "They agree on its sign, and span 0.20 eV (6% of ωB97M-V's).", "of_which_eV": {"zero-point": -0.15, "spin–orbit": -0.06}}, {"dissociative ionisation": "e⁻ + RhCp(NMe3) → Rh(NMe3)⁺ + Cp + 2 e⁻", "eV": {"ωB97M-V": 9.01, "PBE0-D3(BJ)": 9.02, "r²SCAN-D4": 9.21, "B2GP-PLYP-D3(BJ)": 9.21}, "agreement": "They agree on its sign, and span 0.20 eV (2% of ωB97M-V's).", "of_which_eV": {"zero-point": -0.13, "spin–orbit": -0.05}, "dissociation_energy_of_RhCp(NMe3)⁺_into_these_in_ωB97M-V_eV": 3.51}, {"dissociative ionisation": "e⁻ + RhCp(NMe3) → Rh(NMe3) + Cp⁺ + 2 e⁻", "eV": {"ωB97M-V": 11.67, "PBE0-D3(BJ)": 11.69, "r²SCAN-D4": 11.74, "B2GP-PLYP-D3(BJ)": 11.67}, "agreement": "They agree on its sign, and span 0.07 eV (1% of ωB97M-V's).", "of_which_eV": {"zero-point": -0.07, "spin–orbit": -0.06}, "dissociation_energy_of_RhCp(NMe3)⁺_into_these_in_ωB97M-V_eV": 6.17}, {"dissociative attachment": "e⁻ + RhCp(NMe3) → Rh(NMe3)⁻ (as loosely held pieces) + Cp", "eV": {"ωB97M-V": 3.25, "PBE0-D3(BJ)": 3.11, "r²SCAN-D4": 3.23, "B2GP-PLYP-D3(BJ)": 3.37}, "agreement": "They agree on its sign, and span 0.26 eV (8% of ωB97M-V's).", "of_which_eV": {"zero-point": -0.2, "spin–orbit": -0.06}, "dissociation_energy_of_RhCp(NMe3)⁻_into_these_in_ωB97M-V_eV": 3.18}, {"dissociative attachment": "e⁻ + RhCp(NMe3) → Rh(NMe3) + Cp⁻", "eV": {"ωB97M-V": 1.57, "PBE0-D3(BJ)": 1.72, "r²SCAN-D4": 1.86, "B2GP-PLYP-D3(BJ)": 1.65}, "agreement": "They agree on its sign, and span 0.29 eV (18% of ωB97M-V's).", "of_which_eV": {"zero-point": -0.14, "spin–orbit": -0.06}, "dissociation_energy_of_RhCp(NMe3)⁻_into_these_in_ωB97M-V_eV": 1.5}, {"ion pair": "e⁻ + RhCp(NMe3) → Rh(NMe3)⁺ + Cp⁻ + e⁻", "eV": {"ωB97M-V": 7.23, "PBE0-D3(BJ)": 7.29, "r²SCAN-D4": 7.52, "B2GP-PLYP-D3(BJ)": 7.38}, "agreement": "They agree on its sign, and span 0.29 eV (4% of ωB97M-V's).", "of_which_eV": {"zero-point": -0.13, "spin–orbit": -0.05}}]}, {"parts": [{"species": "RhCp", "name": "(cyclopentadienyl)rhodium", "spins": {"RhCp": "triplet", "RhCp⁺": "doublet", "RhCp⁻": "quartet"}, "in_ωB97M-V_eV": {"adiabatic ionisation energy": 6.57, "adiabatic electron affinity": 0.5}}, {"species": "NMe3", "name": "trimethylamine", "spins": {"NMe3": "singlet", "NMe3⁺": "doublet"}, "in_ωB97M-V_eV": {"adiabatic ionisation energy": 7.72}, "notes": ["No form of NMe3⁻ was found that holds its electron and lies less than 1 eV above NMe3, in ωB97X-D3(BJ) and without zero-point energy."]}], "thresholds": [{"bond dissociation energy at 0 K": "RhCp(NMe3) → RhCp + NMe3", "eV": {"ωB97M-V": 1.1, "PBE0-D3(BJ)": 1.12, "r²SCAN-D4": 1.3, "B2GP-PLYP-D3(BJ)": 1.27}, "agreement": "They agree on its sign, and span 0.20 eV (18% of ωB97M-V's).", "of_which_eV": {"zero-point": -0.08, "spin–orbit": 0.0}}, {"dissociative ionisation": "e⁻ + RhCp(NMe3) → RhCp⁺ + NMe3 + 2 e⁻", "eV": {"ωB97M-V": 7.67, "PBE0-D3(BJ)": 7.67, "r²SCAN-D4": 7.78, "B2GP-PLYP-D3(BJ)": 7.69}, "agreement": "They agree on its sign, and span 0.11 eV (1% of ωB97M-V's).", "of_which_eV": {"zero-point": -0.07, "spin–orbit": 0.0}, "dissociation_energy_of_RhCp(NMe3)⁺_into_these_in_ωB97M-V_eV": 2.17}, {"dissociative ionisation": "e⁻ + RhCp(NMe3) → RhCp + NMe3⁺ + 2 e⁻", "eV": {"ωB97M-V": 8.83, "PBE0-D3(BJ)": 8.69, "r²SCAN-D4": 8.77, "B2GP-PLYP-D3(BJ)": 8.97}, "agreement": "They agree on its sign, and span 0.28 eV (3% of ωB97M-V's).", "of_which_eV": {"zero-point": -0.12, "spin–orbit": 0.0}, "dissociation_energy_of_RhCp(NMe3)⁺_into_these_in_ωB97M-V_eV": 3.33}, {"dissociative attachment": "e⁻ + RhCp(NMe3) → RhCp⁻ + NMe3", "eV": {"ωB97M-V": 0.6, "PBE0-D3(BJ)": 0.49, "r²SCAN-D4": 0.52, "B2GP-PLYP-D3(BJ)": 0.64}, "agreement": "They agree on its sign, and span 0.15 eV (25% of ωB97M-V's).", "of_which_eV": {"zero-point": -0.1, "spin–orbit": 0.0}, "dissociation_energy_of_RhCp(NMe3)⁻_into_these_in_ωB97M-V_eV": 0.53}, {"ion pair": "e⁻ + RhCp(NMe3) → RhCp⁻ + NMe3⁺ + e⁻", "eV": {"ωB97M-V": 8.32, "PBE0-D3(BJ)": 8.06, "r²SCAN-D4": 7.98, "B2GP-PLYP-D3(BJ)": 8.35}, "agreement": "They agree on its sign, and span 0.37 eV (4% of ωB97M-V's).", "of_which_eV": {"zero-point": -0.14, "spin–orbit": 0.0}}]}], "notes": ["In ωB97M-V the lowest dissociative ionisation here is e⁻ + RhCp(NMe3) → RhCp⁺ + NMe3 + 2 e⁻, at 7.67 eV. It's the lowest in the other methods too.", "In ωB97M-V the lowest dissociative attachment here is e⁻ + RhCp(NMe3) → RhCp⁻ + NMe3, at 0.60 eV. It's the lowest in the other methods too."]}, "structures": [{"species": "RhCp(NMe3)", "spin": "triplet", "⟨S²⟩_in_ωB97M-V": 2.01, "spins_relaxed": ["singlet", "triplet"], "electronic_energies_of_other_low_spins_over_this_one_eV": {"singlet": {"ωB97M-V": 0.23, "PBE0-D3(BJ)": 0.26, "r²SCAN-D4": 0.28, "B2GP-PLYP-D3(BJ)": 0.08}}, "in_ωB97X-D3(BJ)": {"parts": [{"part": "Rh", "count": 1, "Hirshfeld_charge_e": 0.12, "Hirshfeld_spin": 1.57}, {"part": "Cp", "count": 1, "distances_Å": {"Rh–C": [2.217, 2.258, 2.262, 2.331, 2.333]}, "Hirshfeld_charge_e": -0.31, "Hirshfeld_spin": 0.34}, {"part": "NMe3", "count": 1, "distances_Å": {"Rh–N": 2.201}, "Hirshfeld_charge_e": 0.19, "Hirshfeld_spin": 0.09}], "angles_degrees": {"Cp–Rh–N": [145]}, "zero_point_energy_eV": 5.638, "atoms_Å": "Rh 0.000 0.000 0.000; C -1.510 0.188 1.612; C -1.083 -1.178 1.593; C 0.294 -1.217 1.966; C 0.723 0.120 2.215; C -0.387 0.989 1.996; H -2.525 0.546 1.439; H -1.711 -2.042 1.376; H 0.903 -2.116 2.068; H 1.719 0.425 2.537; H -0.391 2.070 2.139; C 1.733 1.134 -2.203; N 1.557 -0.170 -1.546; C 1.140 -1.175 -2.536; C 2.820 -0.586 -0.918; H 0.782 1.451 -2.653; H 2.506 1.080 -2.996; H 2.034 1.881 -1.457; H 1.898 -1.283 -3.337; H 1.001 -2.143 -2.038; H 0.185 -0.873 -2.988; H 3.114 0.160 -0.168; H 2.671 -1.547 -0.409; H 3.625 -0.688 -1.673"}}, {"species": "RhCp(NMe3)⁺", "spin": "doublet", "⟨S²⟩_in_ωB97M-V": 0.76, "spins_relaxed": ["doublet", "quartet"], "starts_relaxed": {"by the learned potential": 32, "by DFT": 4}, "in_ωB97X-D3(BJ)": {"parts": [{"part": "Rh", "count": 1, "Hirshfeld_charge_e": 0.42, "Hirshfeld_spin": 0.7}, {"part": "Cp", "count": 1, "distances_Å": {"Rh–C": [2.137, 2.147, 2.192, 2.235, 2.239]}, "Hirshfeld_charge_e": 0.19, "Hirshfeld_spin": 0.26}, {"part": "NMe3", "count": 1, "distances_Å": {"Rh–N": 2.103}, "Hirshfeld_charge_e": 0.38, "Hirshfeld_spin": 0.04}], "angles_degrees": {"Cp–Rh–N": [139]}, "zero_point_energy_eV": 5.682, "atoms_Å": "Rh 0.000 0.000 0.000; C -1.063 0.168 1.958; C 0.292 0.580 2.036; C 0.460 1.743 1.166; C -0.790 2.019 0.562; C -1.697 0.989 0.973; H -1.517 -0.670 2.488; H 1.057 0.156 2.687; H 1.374 2.326 1.056; H -1.003 2.818 -0.148; H -2.732 0.892 0.642; C 1.745 -0.548 -2.198; N 1.784 -0.828 -0.744; C 1.703 -2.289 -0.511; C 3.028 -0.290 -0.156; H 0.789 -0.901 -2.619; H 2.563 -1.071 -2.721; H 1.841 0.533 -2.368; H 1.741 -2.490 0.567; H 2.539 -2.808 -1.009; H 0.758 -2.679 -0.919; H 3.908 -0.772 -0.614; H 3.078 0.792 -0.333; H 3.034 -0.483 0.924"}}, {"species": "RhCp(NMe3)⁻", "spin": "doublet", "⟨S²⟩_in_ωB97M-V": 0.77, "spins_relaxed": ["doublet", "quartet"], "electronic_energies_of_other_low_spins_over_this_one_eV": {"quartet": {"ωB97M-V": 0.32, "PBE0-D3(BJ)": 0.24, "r²SCAN-D4": 0.36, "B2GP-PLYP-D3(BJ)": -0.07}}, "starts_relaxed": {"by the learned potential": 48, "by DFT": 6}, "in_ωB97X-D3(BJ)": {"parts": [{"part": "Rh", "count": 1, "Hirshfeld_charge_e": -0.12, "Hirshfeld_spin": 0.95}, {"part": "Cp", "count": 1, "distances_Å": {"Rh–C": [2.228, 2.231, 2.749, 2.754, 3.038]}, "Hirshfeld_charge_e": -0.82, "Hirshfeld_spin": 0.06}, {"part": "NMe3", "count": 1, "distances_Å": {"Rh–N": 2.191}, "Hirshfeld_charge_e": -0.06, "Hirshfeld_spin": -0.01}], "angles_degrees": {"Cp–Rh–N": [146]}, "zero_point_energy_eV": 5.552, "atoms_Å": "Rh 0.000 0.000 0.000; C -1.204 0.691 1.743; C -1.208 -0.745 1.721; C -0.076 -1.192 2.482; C 0.600 -0.052 2.977; C -0.067 1.107 2.515; H -2.015 1.343 1.409; H -2.023 -1.382 1.368; H 0.197 -2.235 2.663; H 1.530 -0.063 3.555; H 0.211 2.143 2.728; C 1.399 1.231 -2.400; N 1.511 0.017 -1.587; C 1.377 -1.161 -2.447; C 2.812 -0.008 -0.912; H 0.408 1.260 -2.872; H 2.191 1.259 -3.186; H 1.493 2.112 -1.751; H 2.169 -1.173 -3.234; H 1.454 -2.068 -1.833; H 0.387 -1.153 -2.920; H 2.892 0.866 -0.251; H 2.876 -0.909 -0.287; H 3.648 -0.001 -1.651"}}], "notes_on_the_results": {"doubts": ["The methods disagree on the spin of RhCp(NMe3)⁻: the quartet is lower in B2GP-PLYP-D3(BJ), by up to 0.07 eV. The relaxed RhCp(NMe3)⁻ is taken as the doublet in every method.", "In the reference determinant of B2GP-PLYP-D3(BJ), RhCp(NMe3)⁻ is a mixture of spins (⟨S²⟩ is 1.68, against 0.75 for a pure doublet), which makes B2GP-PLYP-D3(BJ) less sure.", "In B2GP-PLYP-D3(BJ), RhCp(NMe3)⁻ slid away from the electronic state that it started in.", "The singlet of Rh(NMe3)⁺ lies too close to its triplet to be sure of its spin."]}, "run_times": ["ωB97X-D3(BJ) relaxations of a neutral species, with its vibrations, and its single points in four functionals and with spin–orbit coupling, and its ions at that structure, its Hartree–Fock orbitals and its dipole in small fields, in PySCF (24 atoms): 2,249 s on 16 vCPUs (AMD EPYC).", "search over the ions' shapes, conformers and spins, with the learned potential OrbMol-v2, 5 runs (10 to 24 atoms): 28 to 287 s each on 4 vCPUs (AMD EPYC).", "ωB97X-D3(BJ) relaxations of a cation, with its vibrations, and its single points in four functionals and with spin–orbit coupling, in PySCF (24 atoms): 1,468 s on 16 vCPUs (AMD EPYC).", "ωB97X-D3(BJ) relaxations of an anion, with its vibrations, and its single points in four functionals and with spin–orbit coupling, in PySCF, 2 runs (14 to 24 atoms): 697 to 4,773 s each on 16 vCPUs (AMD EPYC, Intel Xeon).", "search over shapes, conformers and spins, with the learned potential OrbMol-v2 (14 atoms): 35 s on 4 vCPUs (AMD EPYC).", "ωB97X-D3(BJ) relaxations of a neutral species, with its vibrations, and its single points in four functionals and with spin–orbit coupling, and its ions at that structure, its Hartree–Fock orbitals and its dipole in small fields, in PySCF, 2 runs (11 to 14 atoms): 1,481 to 1,495 s each on 8 vCPUs (AMD EPYC).", "ωB97X-D3(BJ) relaxations of a cation, with its vibrations, and its single points in four functionals and with spin–orbit coupling, in PySCF, 2 runs (11 to 14 atoms): 518 to 581 s each on 8 vCPUs (AMD EPYC).", "ωB97X-D3(BJ) relaxations of an anion, with its vibrations, and its single points in four functionals and with spin–orbit coupling, in PySCF, 2 runs (11 to 14 atoms): 1,122 to 1,202 s each on 8 vCPUs (AMD EPYC).", "ωB97X-D3(BJ) relaxations of a neutral species, with its vibrations, and its single points in four functionals and with spin–orbit coupling, and its ions at that structure, its Hartree–Fock orbitals and its dipole in small fields, in PySCF, 2 runs (10 to 13 atoms): 304 to 519 s each on 4 vCPUs (AMD EPYC).", "ωB97X-D3(BJ) relaxations of a cation, with its vibrations, and its single points in four functionals and with spin–orbit coupling, in PySCF, 2 runs (10 to 13 atoms): 242 to 537 s each on 4 vCPUs (AMD EPYC).", "ωB97X-D3(BJ) relaxations of an anion, with its vibrations, and its single points in four functionals and with spin–orbit coupling, in PySCF (10 atoms): 441 s on 4 vCPUs (AMD EPYC).", "ωB97X-D3(BJ) relaxations of an anion, in PySCF (13 atoms): 129 s on 4 vCPUs (AMD EPYC)."]}